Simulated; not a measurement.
{"formula": "Rb3AcPu2Te6", "space_group": "C2/m", "property": "magnetic ground state among collinear orders", "method": {"name": "r²SCAN+rVV10", "program": "dft", "known_error": "On compounds of Ce, Yb and the actinides in our tests, it told rightly whether a magnet has a net moment or is an antiferromagnet in 29 of 41, and gave moments to 30 of 43 that have no magnetic order."}, "notes": ["The moments are spins alone, and a site's is that within a sphere whose radius is about 0.4 of its atom's shortest bond.", "A label such as Te1 counts that element's sites, in the structure's order.", "The values with spin–orbit coupling rest on a further run, with no atom moved and the spins started along c. All the others leave it out. A small change in an actinide's spin doesn't show that the coupling matters little.", "A partly filled 5f shell has several states in r²SCAN, and a calculation can end in one that is up to 0.1 eV per atom above the lowest, with another gap and another ranking of the magnetic orders.", "The moments on plutonium are the spins alone, without the orbital moment, which opposes the spin and is usually as large or larger. The real moments on plutonium, and their order, may be quite different, or they may vanish. With five 5f electrons plutonium's real moment is about 1 μB at most, and with six it is zero, so a larger spin here doesn't mean a larger real moment."], "caution": "Some of these results are doubtful; see the notes after them.", "structure": {"cell": {"a": 8.168, "b": 14.03, "c": 8.819, "beta": 107.91}, "sites": [["Rb", "2a", 0, 0, 0], ["Rb", "4g", 0, 0.3371, 0], ["Ac", "2d", 0, 0.5, 0.5], ["Pu", "4h", 0, 0.167, 0.5], ["Te", "4i", 0.2227, 0, 0.7068], ["Te", "8j", 0.2425, 0.3266, 0.7086]], "relaxed_in": "r²SCAN+rVV10", "starting_structure": "a calculated one from the Alexandria database"}, "values": {"magnetic_order": "ferromagnetic", "kind_of_order_is_decided_in_this_method": true, "net_moment_μB_per_formula_unit": 10.0, "magnetisation_T": 0.24, "site_moments_μB": {"Pu": 4.98, "Te1": -0.06, "Te2": -0.06}, "with_spin_orbit": {"sizes_of_spin_moments_μB": {"Pu": 4.81}, "net_spin_moment_μB_per_formula_unit": 9.74}, "without_it_on_the_same_k_points": {"sizes_of_spin_moments_μB": {"Pu": 4.98}, "net_spin_moment_μB_per_formula_unit": 10.0}, "list_of_orders": [{"order": "spins opposed in all of the Pu–Pu pairs at 4.70 Å and none at 8.82 Å", "energy_meV_per_magnetic_atom": -3.8}, {"order": "spins opposed in 1/3 of the Pu–Pu pairs at 4.70 Å and all at 8.82 Å", "energy_meV_per_magnetic_atom": -2.5}, {"order": "spins opposed in none of the Pu–Pu pairs at 4.70 Å and all at 8.82 Å", "energy_meV_per_magnetic_atom": -0.2}, {"order": "parallel spins", "energy_meV_per_magnetic_atom": 0}]}, "ground_state": {"method": "r²SCAN+rVV10", "program": "dft", "energy_above_hull_meV_per_atom": 4}, "notes_on_the_results": {"notes": ["By their coarse meshes of k-points, the list's energies can be several meV off.", "This is the lowest state found from ten collinear starts. The list's distances and energies, per Pu, are from rougher runs with fewer k-points, on the structure relaxed from parallel spins. With the two compared states relaxed and with the full k-points, the best other state lies 2.7 meV per Pu higher. The gap depends on the magnetic order: on the k-points of the final runs in r²SCAN+rVV10, an order with opposed spins at +2.7 meV per Pu has a gap about 0.4 eV wider than the given order's. The list leaves out further states, from +1.2 up.", "In r²SCAN+rVV10, a gap as narrow as this crystal's is often half the real one, or less."]}}